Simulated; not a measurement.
{"formula": "RbBa2AcF8", "space_group": "I-4m2", "property": "refractive index and optical absorption", "method": {"name": "r²SCAN by independent particles, moved to HSE06's gap, without excitons, local fields, phonons or spin–orbit coupling", "program": "dft", "known_error": "In our tests on 54 crystals with direct gaps over 1.2 eV, it missed the refractive index measured below the gap by 3% on average, while Abbe numbers were about a quarter too high, and absorption near the edge was often only half the measured."}, "notes": ["The onsets rest on HSE06's gap, which is too narrow in such halides, and leave out excitons, which lower a real edge and so take back part of that error. In our tests on five, that gap lay from 1.5 eV under the measured edge of absorption to 0.3 above it.", "The remaining notes are on the crystal's structure and ground state.", "The gap of a halide in r²SCAN is typically 25 to 35% too narrow, by our tests."], "caution": "Some of these results are doubtful; see the notes after them.", "values": {"refractive_index_at_long_wavelengths": 1.49, "electronic_permittivity": 2.23, "refractive_index_at_589_nm": 1.5, "birefringence_at_long_wavelengths": 0.0, "birefringence_at_589_nm": 0.0, "abbe_number": 95, "onset_of_direct_absorption_at_1_per_μm_eV": 8.78, "onset_above_band_gap_eV": 0.17, "onset_of_direct_absorption_at_10_per_μm_eV": 9.49, "direct_absorption_at_589_nm_per_μm": 0, "efficiency_of_an_ideal_solar_cell_0.5_μm_thick_by_direct_absorption_percent": 0.0}, "structure": {"cell": {"a": 6.155, "c": 12.437}, "sites": [["Rb", "2a", 0, 0, 0], ["Ba", "2b", 0, 0, 0.5], ["Ba", "2c", 0, 0.5, 0.25], ["Ac", "2d", 0, 0.5, 0.75], ["F", "16j", 0.2299, 0.2511, 0.6347]], "relaxed_in": "r²SCAN", "starting_structure": "a calculated one from the Alexandria database"}, "ground_state": {"method": "r²SCAN", "program": "dft", "energy_above_hull_meV_per_atom": 11, "magnetic_order": "none"}, "notes_on_the_results": {"notes": ["Every transition is moved up by 1.38 eV, which makes the least direct gap 8.69 eV, as in HSE06. The band gap in HSE06 is 8.61 eV, and without phonons nothing is absorbed between the two.", "The transition across r²SCAN's least direct gap, at Γ, is forbidden or nearly so: its Kane energy 2|p|²/m is under 0.01 eV. The first transition at that point whose mean Kane energy is 1 eV or more lies 0.08 eV higher.", "The polarisations' onsets lie close together: their spread, from where one reaches 1 per μm to where all do, is 0.01 eV.", "Up to 16 eV, the mean ε₂, smoothed by 0.1 eV, has peaks of 3.7 at 12.3 eV and 2.0 at 14.4 eV.", "Spin–orbit coupling, which is left out, narrows the least direct gap by 0.16 eV, and may move the onsets by as much."]}, "run_times": {"this_property": ["HSE06 single point with band energies (12 atoms, 3×3×3 k-mesh, bands at 6 k-points): 24 s on 16 vCPUs (AMD EPYC).", "r²SCAN single point with independent-particle optics, 2 runs (12 atoms, 75 k-points): 19 s (1 k-point for the optics, 56 empty bands) and 5.8 min (75 empty bands, k·p interpolation between the k-points) on 4 vCPUs.", "Together these used 31 vCPU-minutes."]}}